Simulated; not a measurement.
{"formula": "PbIn2CrF8", "space_group": "P-1", "property": "electric field gradients and quadrupole couplings", "method": {"name": "r²SCAN+U (U = 1 eV on Cr)", "program": "dft", "known_error": "In our tests on 74 crystals, none a known magnet or with a U, 83 quadrupole couplings lay typically 10% from the measured ones, but small ones can be far off, and in four salts with nearly degenerate d orbitals Fe's Mössbauer splittings were mostly 1.6 to 3 times too large."}, "notes": ["The gradients are for atoms at rest. Vzz is the tensor's principal value of largest size. A coupling is the size of eQVzz/h, for the isotope's tabulated quadrupole moment Q (Stone, IAEA, INDC(NDS)-0833, 2021). A site's number counts its element's sites in the structure's order.", "Spin–orbit coupling is left out, which can move the gradients at and beside Pb and In. In our tests it moved some heavy elements' by next to nothing, and Bi's in Bi₂Se₃ by over half.", "We haven't compared a gradient at Pb with measurement, so the known error doesn't cover it.", "The gradients are those of the magnetic state, whose order, uneven filling of the orbitals or slight distortion can give a site a gradient or an asymmetry that the structure's symmetry forbids. Where it makes a site's atoms differ, the largest is given. An NQR line leaves out the hyperfine field of that order, which would split it.", "The remaining notes are on the crystal's structure and ground state.", "In our tests on five chlorides and bromides, the gap in r²SCAN with a U was up to 1.5 eV too narrow. We have tested no fluoride, whose gap may be several eV too narrow.", "r²SCAN+U can choose the wrong magnetic order, or give one to a crystal that really has none."], "caution": "Some of these results are doubtful; see the notes after them.", "values": {"sites": {"Pb": {"Vzz_1e21_V_per_m2": -16.5, "asymmetry": 0.92}, "In": {"Vzz_1e21_V_per_m2": -13.5, "asymmetry": 0.33, "Vzz_axis": "at 71° to its shortest bond (to F)", "isotope": "115In", "quadrupole_coupling_size_MHz": 252, "highest_NQR_line_MHz": 41.6}, "Cr": {"Vzz_1e21_V_per_m2": -0.81, "asymmetry": 0.82, "isotope": "53Cr", "quadrupole_coupling_size_MHz": 2.92, "highest_NQR_line_MHz": 1.62}, "F1": {"Vzz_1e21_V_per_m2": 7.01, "asymmetry": 0.47}, "F2": {"Vzz_1e21_V_per_m2": 7.67, "asymmetry": 0.77}, "F3": {"Vzz_1e21_V_per_m2": 6.61, "asymmetry": 0.4}, "F4": {"Vzz_1e21_V_per_m2": 6.92, "asymmetry": 0.79}}}, "structure": {"cell": {"a": 5.252, "b": 5.513, "c": 6.429, "alpha": 91.87, "beta": 93.02, "gamma": 92.4}, "sites": [["Pb", "1a", 0, 0, 0], ["In", "2i", 0.459, 0.5404, 0.715], ["Cr", "1b", 0, 0, 0.5], ["F", "2i", 0.1034, 0.7358, 0.6745], ["F", "2i", 0.1671, 0.2302, 0.7117], ["F", "2i", 0.3703, 0.1039, 0.2363], ["F", "2i", 0.3026, 0.6051, 0.0356]], "relaxed_in": "r²SCAN+U (U = 1 eV on Cr)", "starting_structure": "a calculated one from the Alexandria database"}, "ground_state": {"method": "r²SCAN+U", "program": "dft", "energy_above_hull_meV_per_atom": 78, "magnetic_order": "ferromagnetic", "kind_of_order_is_decided_in_this_method": false}, "notes_on_the_results": {"notes": ["By Löwdin's projections, In's p orbital along the axis of Vzz holds 0.54 electrons, and the two across it 0.29 each on average. These counts move charge from anions to cations, so they compare only between sites with like neighbours, and to about 0.03 electron. In our tests such counts followed large changes of a gradient, but not always those of about 10%.", "Where the asymmetry is near 1, Vzz's sign and axis say little.", "The remaining notes are on the crystal's structure and ground state.", "The magnetic order is undecided, since the lowest states are too close to rank with confidence.", "The gap depends on the order: in r²SCAN+U and on the same k-points, another state, with opposed spins and no net moment, has a gap that is 0.11 eV wider.", "The electrons with a U may settle in several states, and this is the lowest that a search found in this cell."]}, "run_times": {"this_property": ["r²SCAN+U single point with electric field gradients (12 atoms, 224 k-points, spin-polarised): 40 s on 16 vCPUs (Intel Xeon).", "r²SCAN+U single point (12 atoms, 224 k-points, spin-polarised): 66 s on 16 vCPUs (Intel Xeon).", "Together these used 28 vCPU-minutes."]}}